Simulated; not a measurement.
{"material": "amorphous B₀.₆Hf₀.₄O₁.₄₆N₀.₁₆ on Si", "family": "amorphous insulators on silicon, germanium and other cubic channels", "design": {"channel": "Si", "host": "B", "guest": "Hf", "share": 0.4, "nitrogen": 0.1}, "what": "one periodic stack of amorphous B₀.₆Hf₀.₄O₁.₄₆N₀.₁₆ and Si(001), with two interfaces", "formula": "Hf20B30N10O86Si88", "method": "A stack is periodic, with two abrupt interfaces on Si(001), and has no native oxide, interlayer, hydrogen or fixed charge. The insulator has just enough extra anions to take the electrons of the faces' cut bonds. The insulator was melted and quenched between the faces by the learned potential PET-MAD, with every mass set to 25 u, under restraints that keep the channel whole, its back bonds free of anions, the anions apart and the film unpolarised. Then r²SCAN relaxed it for up to about eight steps at one k-point, with the channel's inner planes held, and lined up the two sides by the potentials at their atoms. The insulator's edges are medians over 6 cells of the glass alone, which PET-MAD quenched and r²SCAN relaxed. They are from PBE0 with 1/ε∞ of exact exchange, in one snapshot of PET-MAD's zero-point and 300 K vibrations. The channel's edges are HSE06's at r²SCAN's lattice, with the valence edge raised as spin–orbit coupling raises r²SCAN's. The code is our DFT code, but for the channel's lattice and spin–orbit shift and the glass's ε∞, which are VASP's.", "check_against_measurements": {"summary": "This method failed its check, against internal photoemission from one group on 12 channels and photoemission from seven groups on silicon. Between channels, a change in the insulator's conduction edge over the channel's valence edge was 0.68 eV off (root mean square), where 0.5 was allowed and predicting no change gives 0.70. A change of insulator was 0.69 eV off for electrons, against 0.64, and 0.87 for holes, against 0.92. Without silica, both were about twice as far off as predicting no change. Against internal photoemission, the conduction edges of insulators other than silica lay 0.5 eV too low on silicon, on average, and 0.5 eV too high on germanium. Barriers for holes were 0.7 eV too high on average, and Al₂O₃'s and HfO₂'s on silicon 0.9 to 2.3 eV too high. Nine of the alloy channels weren't compared, SiGe among them. The channel's gap, which the barrier for electrons subtracts, is unchecked, as are the density, the permittivity and the bonds.", "properties": {}}, "caveats": ["The potential feels no long-range field, and it sets where the ions near the interface end up, and so the interface's dipole. Melting eight pairs again in r²SCAN moved their mean barriers by up to 0.7 eV, and the standard errors leave that out.", "A stack has a gap if r²SCAN gives it over 0.3 eV at its one k-point. The others are averaged in, and the mean is unsound if they are the majority.", "By our own rule, a cell is partly crystallised if its cations' strongest Bragg peak is over half a perfect crystal's. Glassy ones have 0.15 to 0.4 of it, and some lie between.", "The hybrid's gaps of these glasses can miss those of real films by about 2 eV either way. Silica's is 9.9 eV against a measured 8.9 (Afanas'ev and Stesmans, 2000)."], "this_stack": {"electron_barrier_ev": 1.401, "hole_barrier_ev": 4.23, "r2scan_gap_at_one_k_point_ev": 1.165}, "mean_of_all_stacks": {"electron_barrier_ev": 1.865, "hole_barrier_ev": 3.765, "percent_with_a_gap": 90.0}, "partly_crystallised": false, "strongest_bragg_peak_of_the_cations": 0.166, "mean_atom_of_the_channel_faces": {"bonds_to_insulator_anions": 2.0, "bonds_to_insulator_cations": 0.0, "bonds_along_the_face": 0.0, "share_with_under_four_bonds": 0.062}, "largest_force_left_ev_angstrom": 0.439, "quench_ps": 14.4, "structure_from_learned_potential": {"lattice_angstrom": [[10.88, 0.0, 0.0], [0.0, 10.88, 0.0], [0.0, 0.0, 31.466]], "sites_fractional": [["Si", 0.0187, 0.0148, 0.433], ["Si", 0.2156, 0.2355, 0.4311], ["Si", 0.0291, 0.5314, 0.4297], ["Si", 0.2377, 0.7369, 0.4315], ["Si", 0.507, 0.0067, 0.432], ["Si", 0.7133, 0.2149, 0.4351], ["Si", 0.5339, 0.5163, 0.4336], ["Si", 0.7245, 0.7411, 0.4238], ["Si", 0.1209, 0.3795, 0.3872], ["Si", 0.3689, 0.1276, 0.3919], ["Si", 0.1268, 0.8759, 0.389], ["Si", 0.3785, 0.6191, 0.392], ["Si", 0.6263, 0.3679, 0.39], ["Si", 0.8689, 0.1212, 0.3928], ["Si", 0.6142, 0.8793, 0.3843], ["Si", 0.8767, 0.6285, 0.3884], ["Si", 0.9932, 0.2484, 0.3471], ["Si", 0.2511, 0.0017, 0.3462], ["Si", 0.0011, 0.7524, 0.3455], ["Si", 0.2531, 0.5001, 0.3461], ["Si", 0.4963, 0.2491, 0.3469], ["Si", 0.7505, 0.001, 0.3456], ["Si", 0.4937, 0.7455, 0.345], ["Si", 0.7519, 0.4966, 0.3467], ["Si", 0.125, 0.125, 0.3025], ["Si", 0.375, 0.375, 0.3025], ["Si", 0.125, 0.625, 0.3025], ["Si", 0.375, 0.875, 0.3025], ["Si", 0.625, 0.125, 0.3025], ["Si", 0.875, 0.375, 0.3025], ["Si", 0.625, 0.625, 0.3025], ["Si", 0.875, 0.875, 0.3025], ["Si", 0.0, 0.0, 0.2593], ["Si", 0.25, 0.25, 0.2593], ["Si", 0.0, 0.5, 0.2593], ["Si", 0.25, 0.75, 0.2593], ["Si", 0.5, 0.0, 0.2593], ["Si", 0.75, 0.25, 0.2593], ["Si", 0.5, 0.5, 0.2593], ["Si", 0.75, 0.75, 0.2593], ["Si", 0.125, 0.375, 0.2161], ["Si", 0.375, 0.125, 0.2161], ["Si", 0.125, 0.875, 0.2161], ["Si", 0.375, 0.625, 0.2161], ["Si", 0.625, 0.375, 0.2161], ["Si", 0.875, 0.125, 0.2161], ["Si", 0.625, 0.875, 0.2161], ["Si", 0.875, 0.625, 0.2161], ["Si", 0.0, 0.25, 0.1729], ["Si", 0.25, 0.0, 0.1729], ["Si", 0.0, 0.75, 0.1729], ["Si", 0.25, 0.5, 0.1729], ["Si", 0.5, 0.25, 0.1729], ["Si", 0.75, 0.0, 0.1729], ["Si", 0.5, 0.75, 0.1729], ["Si", 0.75, 0.5, 0.1729], ["Si", 0.125, 0.125, 0.1297], ["Si", 0.375, 0.375, 0.1297], ["Si", 0.125, 0.625, 0.1297], ["Si", 0.375, 0.875, 0.1297], ["Si", 0.625, 0.125, 0.1297], ["Si", 0.875, 0.375, 0.1297], ["Si", 0.625, 0.625, 0.1297], ["Si", 0.875, 0.875, 0.1297], ["Si", 0.0026, 0.9969, 0.0876], ["Si", 0.2537, 0.2518, 0.0835], ["Si", 0.0042, 0.4965, 0.0846], ["Si", 0.2442, 0.7483, 0.0856], ["Si", 0.4994, 0.0039, 0.0878], ["Si", 0.7583, 0.2455, 0.0859], ["Si", 0.5011, 0.4965, 0.0839], ["Si", 0.7432, 0.7524, 0.0878], ["Si", 0.1263, 0.3705, 0.0371], ["Si", 0.3928, 0.1322, 0.0412], ["Si", 0.1121, 0.8693, 0.0416], ["Si", 0.3686, 0.6256, 0.042], ["Si", 0.6277, 0.3579, 0.0421], ["Si", 0.8865, 0.1186, 0.0424], ["Si", 0.6127, 0.8742, 0.0445], ["Si", 0.8744, 0.632, 0.0471], ["Si", 0.0392, 0.2034, 0.9939], ["Si", 0.2576, 0.9958, 0.0095], ["Si", 0.9456, 0.7827, 0.9973], ["Si", 0.2496, 0.5053, 0.9949], ["Si", 0.5626, 0.2031, 0.9897], ["Si", 0.7473, 0.9958, 0.0051], ["Si", 0.4483, 0.7909, 0.0013], ["Si", 0.7442, 0.5061, 0.0081], ["O", 0.6063, 0.0369, 0.5874], ["O", 0.1862, 0.419, 0.8719], ["N", 0.6582, 0.0906, 0.9774], ["B", 0.8889, 0.5247, 0.8343], ["B", 0.6869, 0.296, 0.5184], ["O", 0.5275, 0.4708, 0.4823], ["O", 0.6211, 0.102, 0.6589], ["O", 0.8972, 0.5629, 0.5981], ["O", 0.3352, 0.7879, 0.6105], ["Hf", 0.621, 0.5451, 0.6693], ["O", 0.4327, 0.6126, 0.5458], ["O", 0.7516, 0.2682, 0.4815], ["O", 0.1591, 0.2191, 0.5462], ["O", 0.4171, 0.3033, 0.8462], ["O", 0.0164, 0.5026, 0.8355], ["O", 0.0751, 0.5934, 0.5305], ["O", 0.4192, 0.7803, 0.7478], ["B", 0.0674, 0.6213, 0.9439], ["B", 0.9531, 0.8281, 0.6598], ["O", 0.9314, 0.2979, 0.6687], ["Hf", 0.7692, 0.0447, 0.855], ["Hf", 0.8541, 0.3823, 0.5878], ["O", 0.4747, 0.8369, 0.8758], ["O", 0.8235, 0.4487, 0.8693], ["O", 0.2163, 0.2855, 0.6519], ["O", 0.4669, 0.661, 0.6673], ["B", 0.7812, 0.771, 0.5077], ["O", 0.6382, 0.6121, 0.9951], ["Hf", 0.404, 0.6086, 0.6058], ["B", 0.9789, 0.1626, 0.9082], ["Hf", 0.5512, 0.0721, 0.7133], ["Hf", 0.3553, 0.4047, 0.8969], ["O", 0.8032, 0.0706, 0.6193], ["Hf", 0.9274, 0.1015, 0.6642], ["N", 0.1713, 0.1048, 0.9787], ["Hf", 0.8402, 0.9447, 0.7472], ["Hf", 0.1022, 0.309, 0.7107], ["O", 0.0632, 0.1636, 0.8752], ["O", 0.8224, 0.8695, 0.8513], ["O", 0.1308, 0.6356, 0.4427], ["O", 0.5512, 0.3967, 0.6962], ["O", 0.3957, 0.1902, 0.7811], ["O", 0.2895, 0.7971, 0.4758], ["Hf", 0.5175, 0.6599, 0.8781], ["Hf", 0.0137, 0.729, 0.5655], ["B", 0.0324, 0.4869, 0.5149], ["O", 0.0312, 0.6761, 0.7435], ["B", 0.8984, 0.7707, 0.8472], ["O", 0.5914, 0.015, 0.8567], ["O", 0.6296, 0.632, 0.4363], ["O", 0.7851, 0.0692, 0.7919], ["O", 0.8425, 0.8883, 0.984], ["B", 0.1469, 0.97, 0.6959], ["O", 0.6442, 0.926, 0.7362], ["O", 0.3191, 0.4518, 0.6161], ["B", 0.0533, 0.2729, 0.558], ["Hf", 0.8485, 0.5862, 0.7391], ["O", 0.3216, 0.4287, 0.9597], ["O", 0.8297, 0.1175, 0.7161], ["O", 0.6545, 0.6168, 0.7286], ["Hf", 0.4685, 0.1393, 0.5655], ["Hf", 0.1037, 0.8145, 0.7838], ["O", 0.1958, 0.9222, 0.6576], ["O", 0.3455, 0.1461, 0.519], ["O", 0.7504, 0.3862, 0.6419], ["O", 0.4578, 0.9373, 0.4751], ["O", 0.3885, 0.1787, 0.7071], ["O", 0.8117, 0.6133, 0.668], ["O", 0.2392, 0.1779, 0.8324], ["B", 0.7693, 0.3341, 0.8672], ["B", 0.5959, 0.3494, 0.9173], ["O", 0.8392, 0.5013, 0.7933], ["O", 0.5269, 0.2851, 0.9467], ["O", 0.5503, 0.459, 0.9032], ["O", 0.9955, 0.2331, 0.9449], ["O", 0.8756, 0.0976, 0.9023], ["B", 0.3449, 0.2329, 0.7446], ["O", 0.9799, 0.9635, 0.4796], ["O", 0.3735, 0.8725, 0.5406], ["O", 0.997, 0.9519, 0.7762], ["B", 0.3077, 0.3334, 0.6272], ["N", 0.7721, 0.3881, 0.7183], ["O", 0.2357, 0.2932, 0.4789], ["O", 0.8055, 0.4654, 0.9626], ["N", 0.8864, 0.8136, 0.5305], ["O", 0.5847, 0.6683, 0.8201], ["O", 0.7684, 0.8118, 0.4666], ["O", 0.3882, 0.2385, 0.6131], ["B", 0.1046, 0.6066, 0.7149], ["O", 0.2759, 0.8253, 0.8049], ["O", 0.8049, 0.7599, 0.7621], ["Hf", 0.8449, 0.5865, 0.9183], ["B", 0.5145, 0.9207, 0.8483], ["Hf", 0.3281, 0.7963, 0.6869], ["B", 0.8202, 0.3553, 0.6769], ["B", 0.2479, 0.2194, 0.5144], ["O", 0.4856, 0.8993, 0.8037], ["O", 0.2552, 0.3185, 0.7426], ["O", 0.1882, 0.896, 0.7284], ["O", 0.6276, 0.2353, 0.7419], ["O", 0.6769, 0.6699, 0.9221], ["O", 0.0893, 0.8789, 0.5408], ["N", 0.1164, 0.1011, 0.6893], ["O", 0.991, 0.2733, 0.7579], ["Hf", 0.6001, 0.5458, 0.5357], ["B", 0.1877, 0.1857, 0.872], ["O", 0.7912, 0.2555, 0.8346], ["N", 0.265, 0.2071, 0.9093], ["O", 0.0387, 0.5419, 0.909], ["O", 0.1642, 0.6098, 0.9699], ["N", 0.9267, 0.9157, 0.686], ["Hf", 0.2934, 0.0971, 0.6553], ["B", 0.9854, 0.8942, 0.5155], ["O", 0.5004, 0.7317, 0.9552], ["N", 0.9667, 0.7029, 0.9502], ["O", 0.4167, 0.9644, 0.6841], ["O", 0.3473, 0.8938, 0.9844], ["O", 0.0153, 0.3909, 0.5441], ["O", 0.207, 0.6536, 0.6972], ["B", 0.8893, 0.6333, 0.6345], ["B", 0.372, 0.8692, 0.4973], ["B", 0.3844, 0.836, 0.7866], ["O", 0.3633, 0.5799, 0.8768], ["O", 0.7023, 0.6875, 0.5246], ["B", 0.225, 0.1586, 0.9445], ["O", 0.9706, 0.2297, 0.5863], ["O", 0.5851, 0.2349, 0.5313], ["O", 0.5835, 0.5512, 0.6051], ["O", 0.3451, 0.0079, 0.5977], ["B", 0.3529, 0.2269, 0.8219], ["O", 0.118, 0.1247, 0.4409], ["B", 0.6094, 0.6704, 0.9593], ["B", 0.678, 0.0661, 0.6211], ["Hf", 0.6105, 0.756, 0.767], ["O", 0.6114, 0.108, 0.4449], ["B", 0.0867, 0.4859, 0.8707], ["O", 0.6955, 0.2931, 0.899], ["B", 0.3471, 0.8882, 0.583], ["Hf", 0.8198, 0.2471, 0.7694], ["N", 0.7306, 0.3982, 0.5436], ["O", 0.0186, 0.7736, 0.8371], ["B", 0.6404, 0.342, 0.7193], ["N", 0.9723, 0.7376, 0.6318], ["O", 0.0479, 0.495, 0.7069], ["O", 0.9898, 0.4676, 0.4751], ["O", 0.8493, 0.6507, 0.8538]]}, "structure_after_r2scan": {"lattice_angstrom": [[10.88, 0.0, 0.0], [0.0, 10.88, 0.0], [0.0, 0.0, 31.466]], "sites_fractional": [["Si", 0.0276, 0.0097, 0.4341], ["Si", 0.2149, 0.2364, 0.4309], ["Si", 0.0308, 0.5312, 0.4316], ["Si", 0.2405, 0.7327, 0.4323], ["Si", 0.5122, 0.0089, 0.4285], ["Si", 0.7193, 0.2127, 0.4335], ["Si", 0.5372, 0.5128, 0.4336], ["Si", 0.7247, 0.7383, 0.4253], ["Si", 0.1204, 0.3805, 0.3877], ["Si", 0.3695, 0.1299, 0.3916], ["Si", 0.1319, 0.8728, 0.3893], ["Si", 0.3803, 0.6155, 0.3929], ["Si", 0.6304, 0.3669, 0.3897], ["Si", 0.8751, 0.1157, 0.3938], ["Si", 0.6186, 0.8762, 0.3838], ["Si", 0.8776, 0.6273, 0.39], ["Si", 0.9939, 0.2474, 0.3472], ["Si", 0.252, 0.002, 0.3461], ["Si", 0.0014, 0.7516, 0.346], ["Si", 0.2531, 0.5002, 0.346], ["Si", 0.4975, 0.2501, 0.3464], ["Si", 0.7527, 0.0009, 0.3454], ["Si", 0.4937, 0.744, 0.3452], ["Si", 0.7533, 0.4977, 0.3465], ["Si", 0.125, 0.125, 0.3025], ["Si", 0.375, 0.375, 0.3025], ["Si", 0.125, 0.625, 0.3025], ["Si", 0.375, 0.875, 0.3025], ["Si", 0.625, 0.125, 0.3025], ["Si", 0.875, 0.375, 0.3025], ["Si", 0.625, 0.625, 0.3025], ["Si", 0.875, 0.875, 0.3025], ["Si", 0.0, 0.0, 0.2593], ["Si", 0.25, 0.25, 0.2593], ["Si", 0.0, 0.5, 0.2593], ["Si", 0.25, 0.75, 0.2593], ["Si", 0.5, 0.0, 0.2593], ["Si", 0.75, 0.25, 0.2593], ["Si", 0.5, 0.5, 0.2593], ["Si", 0.75, 0.75, 0.2593], ["Si", 0.125, 0.375, 0.2161], ["Si", 0.375, 0.125, 0.2161], ["Si", 0.125, 0.875, 0.2161], ["Si", 0.375, 0.625, 0.2161], ["Si", 0.625, 0.375, 0.2161], ["Si", 0.875, 0.125, 0.2161], ["Si", 0.625, 0.875, 0.2161], ["Si", 0.875, 0.625, 0.2161], ["Si", 0.0, 0.25, 0.1729], ["Si", 0.25, 0.0, 0.1729], ["Si", 0.0, 0.75, 0.1729], ["Si", 0.25, 0.5, 0.1729], ["Si", 0.5, 0.25, 0.1729], ["Si", 0.75, 0.0, 0.1729], ["Si", 0.5, 0.75, 0.1729], ["Si", 0.75, 0.5, 0.1729], ["Si", 0.125, 0.125, 0.1297], ["Si", 0.375, 0.375, 0.1297], ["Si", 0.125, 0.625, 0.1297], ["Si", 0.375, 0.875, 0.1297], ["Si", 0.625, 0.125, 0.1297], ["Si", 0.875, 0.375, 0.1297], ["Si", 0.625, 0.625, 0.1297], ["Si", 0.875, 0.875, 0.1297], ["Si", 0.0007, 0.9989, 0.0882], ["Si", 0.2536, 0.2523, 0.0837], ["Si", 0.0032, 0.498, 0.0847], ["Si", 0.2424, 0.75, 0.0859], ["Si", 0.4985, 0.0055, 0.0876], ["Si", 0.7563, 0.249, 0.0856], ["Si", 0.5006, 0.4983, 0.084], ["Si", 0.7417, 0.7531, 0.0878], ["Si", 0.1248, 0.3715, 0.0372], ["Si", 0.3939, 0.1369, 0.0408], ["Si", 0.1105, 0.8724, 0.0422], ["Si", 0.3685, 0.6285, 0.0424], ["Si", 0.628, 0.3644, 0.0407], ["Si", 0.8847, 0.1208, 0.0431], ["Si", 0.6129, 0.8764, 0.0445], ["Si", 0.8751, 0.6351, 0.0468], ["Si", 0.0371, 0.205, 0.9954], ["Si", 0.2573, 0.9992, 0.0114], ["Si", 0.9439, 0.7883, 0.998], ["Si", 0.2488, 0.5079, 0.9965], ["Si", 0.5645, 0.2116, 0.989], ["Si", 0.7457, 1.0, 0.0055], ["Si", 0.4484, 0.7938, 0.002], ["Si", 0.7445, 0.5138, 0.0069], ["O", 0.605, 0.049, 0.5899], ["O", 0.1884, 0.4242, 0.8747], ["N", 0.6589, 0.0982, 0.9781], ["B", 0.8962, 0.5371, 0.8325], ["B", 0.6886, 0.287, 0.5167], ["O", 0.5321, 0.4604, 0.4822], ["O", 0.6239, 0.1329, 0.6585], ["O", 0.911, 0.5369, 0.5995], ["O", 0.3308, 0.7893, 0.6047], ["Hf", 0.6237, 0.5481, 0.666], ["O", 0.4513, 0.6284, 0.5417], ["O", 0.7571, 0.2656, 0.4805], ["O", 0.1807, 0.2236, 0.5492], ["O", 0.4175, 0.3102, 0.8469], ["O", 0.0223, 0.5079, 0.8357], ["O", 0.0986, 0.5526, 0.5356], ["O", 0.4242, 0.7892, 0.7423], ["B", 0.0658, 0.625, 0.945], ["B", 0.9432, 0.8321, 0.6489], ["O", 0.9326, 0.3155, 0.665], ["Hf", 0.775, 0.0544, 0.85], ["Hf", 0.8522, 0.3526, 0.5902], ["O", 0.4843, 0.8398, 0.8716], ["O", 0.8237, 0.4599, 0.8655], ["O", 0.2317, 0.2955, 0.6477], ["O", 0.4702, 0.6701, 0.6614], ["B", 0.8017, 0.7507, 0.5066], ["O", 0.6409, 0.621, 0.9931], ["Hf", 0.4098, 0.6118, 0.5999], ["B", 0.9766, 0.1667, 0.9087], ["Hf", 0.5516, 0.0821, 0.7104], ["Hf", 0.3588, 0.4105, 0.8987], ["O", 0.7924, 0.1494, 0.6118], ["Hf", 0.939, 0.1175, 0.6544], ["N", 0.17, 0.1086, 0.9802], ["Hf", 0.8424, 0.9559, 0.7366], ["Hf", 0.1091, 0.3211, 0.7057], ["O", 0.0652, 0.1664, 0.877], ["O", 0.8295, 0.8806, 0.8479], ["O", 0.1312, 0.6359, 0.4468], ["O", 0.5522, 0.4051, 0.6968], ["O", 0.3914, 0.2022, 0.7811], ["O", 0.296, 0.7938, 0.4767], ["Hf", 0.523, 0.6614, 0.8743], ["Hf", 0.0392, 0.7024, 0.564], ["B", 0.0366, 0.4611, 0.516], ["O", 0.0343, 0.69, 0.7362], ["B", 0.9042, 0.7815, 0.8424], ["O", 0.5983, 0.0195, 0.8515], ["O", 0.6283, 0.632, 0.4407], ["O", 0.7973, 0.0722, 0.7862], ["O", 0.8403, 0.892, 0.9841], ["B", 0.1553, 0.9835, 0.6914], ["O", 0.647, 0.9369, 0.7314], ["O", 0.3264, 0.4512, 0.605], ["B", 0.0688, 0.2617, 0.5613], ["Hf", 0.8519, 0.598, 0.7353], ["O", 0.3278, 0.4377, 0.961], ["O", 0.8455, 0.1302, 0.7092], ["O", 0.6575, 0.6245, 0.7248], ["Hf", 0.4662, 0.1241, 0.557], ["Hf", 0.1092, 0.8256, 0.7761], ["O", 0.2001, 0.9332, 0.6534], ["O", 0.3428, 0.1407, 0.5108], ["O", 0.7446, 0.3959, 0.6424], ["O", 0.4647, 0.935, 0.471], ["O", 0.3857, 0.1788, 0.7073], ["O", 0.8142, 0.6157, 0.6648], ["O", 0.24, 0.1838, 0.8341], ["B", 0.7732, 0.3436, 0.8625], ["B", 0.6015, 0.3556, 0.914], ["O", 0.8521, 0.5234, 0.7904], ["O", 0.5337, 0.2933, 0.9442], ["O", 0.5563, 0.4664, 0.9007], ["O", 0.9899, 0.2321, 0.9463], ["O", 0.872, 0.1055, 0.8996], ["B", 0.3439, 0.2408, 0.7437], ["O", 0.0001, 0.953, 0.4816], ["O", 0.3917, 0.8899, 0.5378], ["O", 0.0006, 0.9588, 0.7638], ["B", 0.3173, 0.3349, 0.6186], ["N", 0.7744, 0.394, 0.718], ["O", 0.2286, 0.3007, 0.4788], ["O", 0.8047, 0.475, 0.9606], ["N", 0.9162, 0.7811, 0.5259], ["O", 0.5874, 0.6726, 0.8152], ["O", 0.7719, 0.8056, 0.4688], ["O", 0.3938, 0.2361, 0.6052], ["B", 0.1083, 0.6199, 0.708], ["O", 0.2801, 0.8322, 0.7993], ["O", 0.8075, 0.7723, 0.7567], ["Hf", 0.845, 0.5961, 0.9171], ["B", 0.5215, 0.9241, 0.844], ["Hf", 0.3358, 0.8061, 0.6808], ["B", 0.8199, 0.3672, 0.6761], ["B", 0.2507, 0.2218, 0.5119], ["O", 0.4902, 0.9044, 0.7993], ["O", 0.2581, 0.3295, 0.7393], ["O", 0.2004, 0.9122, 0.7241], ["O", 0.6317, 0.2404, 0.741], ["O", 0.6767, 0.6788, 0.9199], ["O", 0.1111, 0.8561, 0.5409], ["N", 0.1196, 0.1127, 0.6842], ["O", 0.0002, 0.2851, 0.753], ["Hf", 0.6098, 0.5366, 0.5336], ["B", 0.1891, 0.1916, 0.874], ["O", 0.7988, 0.2653, 0.8296], ["N", 0.2644, 0.215, 0.9114], ["O", 0.0381, 0.5481, 0.9092], ["O", 0.161, 0.6099, 0.9715], ["N", 0.9084, 0.9299, 0.6696], ["Hf", 0.2994, 0.1063, 0.6501], ["B", 0.0095, 0.8707, 0.5139], ["O", 0.5008, 0.7415, 0.9549], ["N", 0.9664, 0.7079, 0.9509], ["O", 0.426, 0.9739, 0.6772], ["O", 0.3462, 0.8964, 0.9864], ["O", 0.0041, 0.3578, 0.5417], ["O", 0.2112, 0.6676, 0.6908], ["B", 0.8957, 0.6213, 0.6312], ["B", 0.3814, 0.8698, 0.4942], ["B", 0.389, 0.843, 0.7814], ["O", 0.3671, 0.5861, 0.8767], ["O", 0.7282, 0.6662, 0.5257], ["B", 0.2246, 0.1636, 0.9463], ["O", 0.0048, 0.2145, 0.5944], ["O", 0.5842, 0.2236, 0.5264], ["O", 0.5837, 0.546, 0.6024], ["O", 0.3391, 0.0093, 0.5942], ["B", 0.3512, 0.2357, 0.8225], ["O", 0.1215, 0.1237, 0.4435], ["B", 0.6094, 0.6797, 0.9574], ["B", 0.673, 0.1089, 0.6189], ["Hf", 0.6147, 0.7633, 0.7629], ["O", 0.6164, 0.1069, 0.4441], ["B", 0.089, 0.4917, 0.8718], ["O", 0.6984, 0.2997, 0.8937], ["B", 0.3459, 0.8914, 0.5788], ["Hf", 0.8307, 0.2494, 0.7645], ["N", 0.7283, 0.3803, 0.5466], ["O", 0.021, 0.7861, 0.8285], ["B", 0.6424, 0.3489, 0.7188], ["N", 0.9738, 0.7298, 0.6272], ["O", 0.0561, 0.5061, 0.7015], ["O", 0.9883, 0.4643, 0.4766], ["O", 0.8586, 0.6628, 0.8523]]}, "definitions": "The barrier for holes is the channel's valence edge less the insulator's, and that for electrons is the insulator's conduction edge less the channel's. By our own rule, the glass's valence edge passes over one filled level for every 20 anions, which in oxides usually puts it 0.2 to 0.7 eV under the highest, and with nitrogen can put it further. Its conduction edge passes over up to as many empty levels that are spread over fewer than ten atoms.", "run_times": ["r²SCAN and HSE06 on the channel's crystal in our DFT code (8 atoms): 26 s on 16 vCPUs (Intel Xeon).", "melt, quench and vibrations of the glass with PET-MAD, 6 runs (118 atoms): 1,374 to 3,660 s each on 4 vCPUs (AMD EPYC, Intel Xeon).", "r²SCAN relaxation of the glass in our DFT code, 6 runs (118 atoms): 161 to 790 s each on 16 vCPUs (AMD EPYC, Intel Xeon).", "levels of the glass in our DFT code, once with HSE06 and twice with dielectric-dependent PBE0, 6 runs (118 atoms): 433 to 765 s each on 16 vCPUs (AMD EPYC, Intel Xeon).", "melt and quench of the insulator on the channel with PET-MAD, 10 runs (234 atoms): 495 to 1,860 s each on 16 vCPUs (AMD EPYC, Intel Xeon).", "r²SCAN relaxation of the stack in our DFT code, 10 runs (234 atoms): 176 to 423 s each on 16 vCPUs (AMD EPYC, Intel Xeon)."]}